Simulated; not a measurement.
{"formula": "TiSn2O4", "space_group": "P4_2/mbc", "property": "point defect", "of": {"defect": "Ti on Sn's site"}, "method": {"name": "r²SCAN supercell at one k-point, searched from several starting structures in PBEsol, relaxed in VASP, given its energies by single points in our DFT code, corrected for its size, and set against HSE06's band edges", "program": "VASP 6.6.1 for the supercells' structures, with our DFT code for their energies, our DFT code for the band edges and the permittivity, and pydefect 0.10.1 for the correction", "known_error": "This sort of defect wasn't checked systematically, but donors' levels deeper than 0.1 eV were 0.4 eV from measured ones on average, and anion vacancies' 0.6 eV; formation energies were 0.5 eV off for Schottky and Frenkel pairs, nearly all in halides, and a like calculation of neutral oxygen vacancies was 0.8 eV off. All those tests but the oxygen vacancies' had VASP's energies for the supercells, and not our DFT code's. The cells weren't relaxed again in our DFT code, which would usually change the energies only slightly. A capture's relaxation and emission peak are more sensitive to that."}, "notes": ["Charges from +2 to 0 were calculated, in a supercell of 56 atoms whose images lie 10.4 Å apart. There, at one mean-value k-point, away from Γ, VASP relaxed eight defect structures with PBEsol, and then, with r²SCAN, the best at each charge that the defect held. A relaxation stops, often at its first step in the second functional, once it is predicted to gain under 4 meV more in the first or 8 meV in the second, and that gain is counted. One that runs out of steps may have up to 50 meV left. The size correction (after Kumagai and Oba) uses a static permittivity of 22 to over 200 by axis.", "Where Ti has a partly filled d or f shell, its levels are less sure, since r²SCAN misplaces such a shell.", "The remaining notes are on the crystal's structure and ground state.", "The gap in r²SCAN is typically 20 to 30% too narrow, by our tests."], "caution": "Some of these results are doubtful; see the notes after them.", "structure": {"cell": {"a": 8.535, "c": 5.922}, "sites": [["Ti", "4d", 0, 0.5, 0.25], ["Sn", "8h", 0.148, 0.1633, 0], ["O", "8g", 0.3366, 0.8366, 0.25], ["O", "8h", 0.0979, 0.6191, 0]], "relaxed_in": "r²SCAN", "starting_structure": "a calculated one from the Materials Project"}, "values": {"host_band_gap_eV": 1.96, "stable_charges": [2, 1, 0], "further_charges_may_be_stable": true, "transition_levels": [{"charges": "+2/+1", "above_valence_band_eV": 1.18, "below_conduction_band_eV": 0.78}, {"charges": "+1/0", "above_valence_band_eV": null, "below_conduction_band_eV": null}], "formation_energy_with_fermi_level_at_valence_band_top_eV": {"+2": -0.13, "+1": 1.05, "0": null}, "formation_energy_with_fermi_level_in_mid_gap_eV": 1.82, "growth_for_these_energies": {"favours_the_defect": "most", "chemical_potentials_from_elements_at_0_K_eV": {"Ti": -4.37, "Sn": 0.0}, "in_equilibrium_with": ["the phases into which the crystal would decompose, in its place", "elemental Sn", "solid TiO₂ from the Materials Project"]}, "unpaired_electrons": {"+2": 0, "+1": 1}, "capture_of_a_carrier": {"charge_before": 1, "captures": "hole", "zero_phonon_line_eV": 1.18, "relaxation_energy_eV": 0.78, "mean_phonon_energy_meV": 67, "huang_rhys_factor": 11.7, "classical_barrier_to_nonradiative_capture_eV": 0.05, "emission_peak_if_radiative_eV": null, "emission_width_at_300_K_eV": null}}, "ground_state": {"method": "r²SCAN", "program": "our DFT code", "energy_above_hull_meV_per_atom": 23, "magnetic_order": "none"}, "notes_on_the_results": {"notes": ["Aligned by the mean electrostatic potential, HSE06's valence-band top lies 0.26 eV below r²SCAN's, and its conduction-band bottom 0.51 eV above r²SCAN's, whose gap is 1.19 eV with the supercell's settings. These values leave out spin–orbit coupling, which hardly changes the ground state's gap. Unless it is said below, a deep level stays put while those edges move, so its depth changes by that edge's shift.", "The formation energies and levels are from single points in our DFT code with r²SCAN, at the same k-point, on the structures that VASP relaxed: the perfect cell's and the defect's at charges of +2, +1 and 0. The elements' energies are our DFT code's too, as the chemical potentials are. The structures, the spins, the orbitals that decide which states count, the band masses and the relaxation that follows a capture are VASP's. So are r²SCAN's own gap and band edges above.", "The level (+1/0) isn't given: a further electron may well be held like the one before it, but this method can't show how deeply. It isn't known whether the defect can turn negative.", "At a charge of +2, it has 3 O at 1.79 to 1.83 Å, where Sn had 3 O at 2.10 to 2.20 Å, and lies 0.4 Å off the site. At a charge of +1, with one unpaired electron and 83% of the atoms' spin on one Ti, it has 3 O at 1.84 to 1.88 Å, where Sn had 3 O at 2.10 to 2.20 Å, and lies 0.5 Å off the site.", "These energies put the crystal 23 meV per atom above its competing phases of other formulas, which is within the functional's error, so it is taken as level with them, which narrows the chemical potentials' range or fixes them.", "At a charge of +1 the defect can capture a hole from the valence-band top, which frees 1.18 eV. The atoms then move, by 2.8 amu^½ Å in mass-weighted distance, and give 0.78 eV to phonons, so the emission peaks at 0.40 eV. Of that relaxation, 0.32 eV is the correction for the cell's size, mostly for the ions' polarisation beyond it. The motion and its forces are only those within the cell. By the forces that set off that motion, the phonons' mean energy is 67 meV, and so the Huang–Rhys factor is 12. That makes the band 0.54 eV wide at half its height in the cold, and 0.58 eV at 300 K. The two states' parabolas cross 0.05 eV up, which is the classical barrier to capture without light. Any error in HSE06's gap passes into these energies. Stiff modes rule the phonons' mean energy, so the Huang–Rhys factor is a lower bound. By these energies so much of what the capture frees goes to phonons that it would hardly give light, so its peak and width are only for information. In our tests in GaN, this method's emission peaks were 0.15 to 0.9 eV too low.", "These further numbers aren't settled. By r²SCAN's own states, at +2, +1 and 0, (+1/0) lies 1.09 eV inside the conduction band. A carrier in a wide orbital is counted from its band edge there, and moves with it from r²SCAN to HSE06. The energy of so spread an electron depends on the cell. At its one k-point, the perfect crystal's lowest empty level lies 0.25 eV above the conduction-band bottom.", "These numbers aren't settled, and are only for information. With the Fermi level at the valence-band top, the formation energy came out at 3.00 eV or less at a charge of 0. A bound isn't a run's energy, but that of the next charge with a weakly bound carrier added.", "O₂ is taken as no richer than at 1000 K and 1 bar, and all else is at 0 K. With the Fermi level less than 0.07 eV above the valence-band top its energy is below zero, so it would form until it had pushed the Fermi level back.", "Places off the site weren't searched at a charge of +2, and so small an ion may lie lower at one. Only the nearest neighbours are listed, so longer bonds may be left out."]}, "run_times": {"this_property": ["Our DFT code, r²SCAN single point, 5 runs: from 14 s (56 atoms, 1 k-point) to 65 s (56 atoms, 1 k-point, spin-polarised, charged cell) on 4 vCPUs (Intel Xeon), summing to 2.7 min.", "Our DFT code, HSE06 single point with band energies (28 atoms, 54 k-points, bands at 1 k-point): 4.2 min on 16 vCPUs (AMD EPYC).", "Our DFT code, r²SCAN single point with band energies (28 atoms, 54 k-points, bands at 4 k-points): 20 s on 4 vCPUs (AMD EPYC).", "Our DFT code, r²SCAN DFPT Γ-point phonons, permittivity and Born charges with their ground state (28 atoms, 54 k-points, further k-points of its own for the field's response): 3.7 min on 16 vCPUs (AMD EPYC).", "Our DFT code, r²SCAN DFPT Γ-point phonons with their ground state (28 atoms, 192 k-points): 12 min on 16 vCPUs (Intel Xeon).", "pydefect, finite-size charge corrections, 8 runs: 2 to 3 s each on 4 vCPUs (AMD EPYC), summing to 19 s.", "Its runs, timed or not, include those on the perfect crystal, and any on an element, but not those behind its hull of competing phases."]}}